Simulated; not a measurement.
{"formula": "GaSb", "space_group": "F-43m", "property": "the electronic and static permittivities, Born charges and optical vibrations at Γ", "method": {"name": "the dielectric response, starting from the crystal as relaxed in r²SCAN+D4", "program": "our DFT code", "run_in": "r²SCAN+D4", "as_run": ["Our DFT code calculated the response to a field by perturbation theory in r²SCAN, and the vibrations at Γ from displacements in r²SCAN+D4, for the relaxed crystal."], "by_quantity": ["birefringence: r²SCAN, of the electrons alone, at long wavelengths; in size", "electronic permittivity: r²SCAN", "refractive index: r²SCAN, of the electrons alone, at long wavelengths"], "in_general": "Perturbation theory gives the electronic permittivity and, except in most magnets, the Born charges. Where it can't take the ground state's functional, another stands in. Harmonic vibrations give the ions' part. Against measurements, r²SCAN's electronic permittivity was typically 5% off (HSE06's 2%), at worst 31% high or 66% low, and the top frequency 3%. Across 120 crystals, r²SCAN's static permittivity was typically 4% off below 20, and 21% above. Our DFT code gives the electrons' response and force constants. A repeat uses VASP. Our own scripts take slopes where runs give only forces or Berry phases, impose symmetry and sum rules, find the modes, and apply Gonze and Lee's formulas.", "caveats": ["In our tests r²SCAN's ε∞ was 7% above measurement in GaAs, but 29% in Cu₂O, whose band edge has d states."]}, "notes": ["Our DFT code calculated the response to a field by perturbation theory in r²SCAN, and the vibrations at Γ from displacements in r²SCAN+D4, for the relaxed crystal."], "caution": "Some of these results are doubtful; see the notes after them.", "values": {"electronic_permittivity": "15.18 (in r²SCAN)", "static_permittivity": 16.3, "refractive_index": "3.897 (in r²SCAN)", "birefringence": "0 (in r²SCAN)", "lowest_optical_vibration_at_Γ_in_cm⁻¹": 227, "highest_vibration_at_Γ_without_the_longitudinal_shift_in_cm⁻¹": 227, "highest_vibration_at_Γ_with_the_longitudinal_shift_in_cm⁻¹": 235}, "structure": {"cell": {"a": 6.105}, "sites": [["Ga", "4a", 0, 0, 0], ["Sb", "4c", 0.25, 0.25, 0.25]], "relaxed_in": "r²SCAN+D4", "starting_structure": "a calculated one from the Materials Project"}, "notes_on_the_results": {"notes": ["Electronic permittivity ε∞, with the ions held: 15.18. Well below the gap and above the vibrations, the mean gives a refractive index of 3.897. In r²SCAN, whose gaps are usually too narrow, the least direct gap is only 0.51 eV, so the index and the figures that follow from it may be too large. In our tests r²SCAN's ε∞ was 7% above measurement in GaAs, but 29% in Cu₂O, whose band edge has d states.", "Born charges in e, as means over directions: Ga +1.70, Sb −1.70.", "Static permittivity, with the ions free and the cell held: 16.3. The ions' part comes from the vibration at 227 cm⁻¹, whose kinetic energy is 64% Ga and 36% Sb.", "Optical vibrations at Γ, without the longitudinal shift, in cm⁻¹: 227* (×3). Those marked * are infrared-active. With the field that a long polar wave brings, the highest frequency in any direction is 235 cm⁻¹."], "on_the_method": {"caveats": ["In r²SCAN, whose gaps are usually too narrow, the least direct gap is only 0.51 eV, so the index and the figures that follow from it may be too large."]}}, "run_times": {"this_calculation": ["Our DFT code, r²SCAN+D4 finite-difference Γ-point phonons with their ground state (2 atoms, 9×9×9 k-mesh): 25 s on 4 vCPUs (Intel Xeon).", "Our DFT code, r²SCAN DFPT permittivity and Born charges with their ground state (2 atoms, 9×9×9 k-mesh, 12×12×12 non-uniform k-mesh for the field's response in a reduced basis): 57 s on 4 vCPUs (Intel Xeon).", "Together these used 5.5 vCPU-minutes."]}}